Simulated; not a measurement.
{"formula": "Sc2V4Zn3N3", "space_group": "C2/c", "property": "electric field gradients and quadrupole couplings", "method": {"name": "r²SCAN", "program": "dft", "known_error": "In our tests on 74 crystals, 83 quadrupole couplings of various elements lay typically 10% from the measured ones, and within 25% four times in five, though small ones can be far off."}, "notes": ["The gradients are for atoms at rest. Vzz is the tensor's principal value of largest size. A coupling is the size of eQVzz/h, for the isotope's tabulated quadrupole moment Q (Stone, IAEA, INDC(NDS)-0833, 2021). A site's number counts its element's sites in the structure's order."], "caution": "Some of these results are doubtful; see the notes after them.", "structure": {"cell": {"a": 8.988, "b": 5.197, "c": 13.176, "beta": 103.36}, "sites": [["Sc", "8f", 0.0422, 0.0796, 0.8894], ["V", "8f", 0.1082, 0.4132, 0.073], ["V", "8f", 0.2269, 0.4187, 0.4271], ["Zn", "4e", 0, 0.4366, 0.25], ["Zn", "8f", 0.2413, 0.1579, 0.2504], ["N", "4c", 0.25, 0.25, 0], ["N", "8f", 0.0816, 0.2449, 0.5001]], "relaxed_in": "r²SCAN", "starting_structure": "a calculated one from the Open Quantum Materials Database"}, "values": {"sites": {"Sc": {"Vzz_1e21_V_per_m2": 2.65, "asymmetry": 0.05, "isotope": "45Sc", "quadrupole_coupling_size_MHz": 14.1, "highest_NQR_line_MHz": 3.02}, "V1": {"Vzz_1e21_V_per_m2": -1.88, "asymmetry": 0.83, "Vzz_axis": "towards a neighbouring N", "isotope": "51V", "quadrupole_coupling_size_MHz": 2.36, "highest_NQR_line_MHz": 0.468}, "V2": {"Vzz_1e21_V_per_m2": -1.93, "asymmetry": 0.86, "Vzz_axis": "towards a neighbouring N", "isotope": "51V", "quadrupole_coupling_size_MHz": 2.42, "highest_NQR_line_MHz": 0.477}, "Zn1": {"Vzz_1e21_V_per_m2": -5.94, "asymmetry": 0.46, "isotope": "67Zn", "quadrupole_coupling_size_MHz": 17.5, "highest_NQR_line_MHz": 5.06}, "Zn2": {"Vzz_1e21_V_per_m2": -6.22, "asymmetry": 0.42, "isotope": "67Zn", "quadrupole_coupling_size_MHz": 18.3, "highest_NQR_line_MHz": 5.33}, "N1": {"Vzz_1e21_V_per_m2": 1.17, "asymmetry": 0.26, "isotope": "14N", "quadrupole_coupling_size_MHz": 0.581, "highest_NQR_line_MHz": 0.473}, "N2": {"Vzz_1e21_V_per_m2": -0.61, "asymmetry": 0.59, "isotope": "14N", "quadrupole_coupling_size_MHz": 0.303, "highest_NQR_line_MHz": 0.271}}}, "ground_state": {"method": "r²SCAN", "program": "dft", "energy_above_hull_meV_per_atom": 66, "magnetic_order": "none"}, "notes_on_the_results": {"notes": ["By Löwdin's projections, V1's d orbitals hold 3.97 electrons, and dxy + dx²−y² − (dxz + dyz)/2 − dz² is −0.13, with z along the axis of Vzz; V2's d orbitals hold 3.97 electrons, and dxy + dx²−y² − (dxz + dyz)/2 − dz² is −0.13, with z along the axis of Vzz. These counts move charge from anions to cations, so they compare only between sites with like neighbours, and to about 0.03 electron. A positive imbalance makes Vzz more positive, but uneven p orbitals, which aren't counted, often outweigh it.", "At Sc, Zn1, Zn2, N1 and N2, a coarser mesh of k-points may change the gradient by up to a quarter, or by 0.04 × 10²¹ V/m² where it is small.", "Where the asymmetry is near 1, Vzz's sign and axis say little."]}, "run_times": {"this_property": ["r²SCAN single point with electric field gradients, 2 runs (24 atoms): 34 s (676 k-points) and 56 s (297 k-points) on 16 vCPUs.", "r²SCAN single point (24 atoms, 297 k-points): 29 s on 16 vCPUs (AMD EPYC).", "Together these used 32 vCPU-minutes."]}}